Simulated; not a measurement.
{"formula": "Sr3VSi2O8", "space_group": "P-3m1", "property": "magnetic ground state among collinear orders", "method": {"name": "r²SCAN+U (U = 1 eV on V)", "program": "dft", "known_error": "On oxides and halides with a U in our tests, it told rightly whether a magnet has a net moment or is an antiferromagnet in 158 of 184, missed measured ordered moments by 0.3 μB on average, and gave an order to 10 of 11 that really have none. Its competing phases and elements may have used one too. Put on one zero, their energies agreed within 0.13 meV per atom in nine of ten, but about one magnetic run in fifty ended in another state."}, "notes": ["The moments are spins alone, and a site's is that within a sphere whose radius is about 0.4 of its atom's shortest bond.", "In our tests on oxides, the gap in r²SCAN with a U missed measured ones by 0.5 eV on average, and was about as often too wide as too narrow.", "The nearest spins form triangles, whose three spins can't all be opposed. So a non-collinear order, which this search leaves out, may be lower."], "caution": "Some of these results are doubtful; see the notes after them.", "structure": {"cell": {"a": 5.474, "c": 6.98}, "sites": [["Sr", "1a", 0, 0, 0], ["Sr", "2d", "1/3", "2/3", 0.3424], ["V", "1b", 0, 0, 0.5], ["Si", "2d", "1/3", "2/3", 0.7832], ["O", "2d", "1/3", "2/3", 0.0112], ["O", "6i", 0.1741, 0.8259, 0.6914]], "relaxed_in": "r²SCAN+U (U = 1 eV on V)", "starting_structure": "a calculated one from the Alexandria database"}, "values": {"magnetic_order": "antiferromagnetic", "kind_of_order_is_decided_in_this_method": true, "net_moment_μB_per_formula_unit": 0.0, "site_moments_μB": {"V": [2.22, -2.22]}, "list_of_orders": [{"order": "the ground state's order (spins opposed in 2/3 of the V–V pairs at 5.47 Å and none at 6.98 Å)", "energy_meV_per_magnetic_atom": -3.3}, {"order": "spins opposed in 2/3 of the V–V pairs at 5.47 Å and all at 6.98 Å", "energy_meV_per_magnetic_atom": -3.3}, {"order": "spins opposed in none of the V–V pairs at 5.47 Å and all at 6.98 Å", "energy_meV_per_magnetic_atom": -0.1}, {"order": "parallel spins", "energy_meV_per_magnetic_atom": 0}]}, "ground_state": {"method": "r²SCAN+U", "program": "dft", "energy_above_hull_meV_per_atom": 4}, "notes_on_the_results": {"notes": ["By their coarse meshes of k-points, the list's energies can be several meV off.", "Spins are opposed in 2/3 of the V–V pairs at 5.47 Å and in none at 6.98 Å. The spins form alternating (100) layers, 4.7 Å apart.", "This is the lowest state found from five collinear starts. The list's distances and energies, per V, are from rougher runs with fewer k-points, on the structure relaxed from parallel spins. With the full k-points, and relaxed only where that promised a gain, this state lies 3.3 meV per V below parallel spins. Relaxing this order promised next to no gain, so its structure is the one to which the parallel start relaxed. The list leaves out the state without moments, which lies at +2947."]}}